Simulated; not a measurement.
{"formula": "Ti2Pd3Pt3", "space_group": "P6_3/mmc", "property": "optical response and colour of a metal", "method": {"name": "r²SCAN", "program": "dft", "known_error": "In our tests on 21 metals, its reflectance near 633 nm missed the measured one by 4 percentage points in the median, but by 19 to 28 in copper, TiN and AuAl₂, and in an earlier test by 38 in VN."}, "notes": ["The spectrum is that of independent particles, without local fields or spin–orbit coupling. The free electrons' damping isn't calculated, but taken as 0.1 eV. The transitions between bands are smeared by 0.1 eV, and their lifetimes, which would smooth peaks and dips, are left out.", "A reflectance is a flat surface's at normal incidence, and the colour is that of its mirror reflection in daylight. They and ε are means over polarisations. The film is free-standing and has that mean ε, and the sunlight is AM1.5G. The sphere is far smaller than the wavelength, and a value for a range is a mean over photon energy.", "The lowest plasmon is taken as the first energy at which ε₁ rises through zero with an ε₂ under 2, or under 5 if that zero is sharp. The strongest peak of energy loss can lie far higher. Over 8 eV ε₁ often grazes zero, so the plasmon can be many eV wide, and another zero could have counted. Its energy hasn't been tested against measurement."], "values": {"unscreened_plasma_energy_of_free_electrons_eV": 2.57, "least_unscreened_plasma_energy_over_polarisations_eV": 2.31, "polarisation_of_plasmon_and_onset": "along c", "lowest_plasmon_eV": 10.21, "interband_onset_eV": null, "reflectance_percent": {"450 nm": 66, "550 nm": 63, "633 nm": 62, "650 nm": 62}, "permittivity_at_633_nm": {"ε1": 14, "ε2": 43}, "interband_ε2": {"0.5 eV": 20, "0.75 eV": 23, "1 eV": 31, "1.25 eV": 35, "1.5 eV": 35, "2 eV": 43, "3 eV": 30, "5 eV": 7.2}, "colour_CIELAB": {"L*": 83, "a*": 0, "b*": -2, "C*": 2}, "sunlight_absorbed_by_an_opaque_piece_percent": 39, "daylight_through_a_10_nm_film_percent": 9, "width_of_hyperbolic_range_eV": 0.0, "absorption_of_a_small_sphere_in_water_um2_per_um3": {"400 to 700 nm": 6.6, "700 to 1350 nm": 2.1}, "mean_interband_ε2_from_800_to_2500_nm": 29}, "structure": {"cell": {"a": 5.524, "c": 9.019}, "sites": [["Ti", "2a", 0, 0, 0], ["Ti", "2c", "1/3", "2/3", 0.25], ["Pd", "6g", 0.5, 0, 0], ["Pt", "6h", 0.8331, 0.6662, 0.25]], "relaxed_in": "r²SCAN", "starting_structure": "a calculated one, made by putting other elements into a structure from the Materials Project or the Crystallography Open Database and relaxing it with the learned potential PET-OMat"}, "ground_state": {"method": "r²SCAN", "program": "dft", "energy_above_hull_meV_per_atom": 0, "magnetic_order": "none"}, "notes_on_the_results": {"notes": ["The free electrons' plasma energy is 2.57 eV (2.3 across c and 3.0 along c). The plasmon is given for light polarised along c, where the crystal conducts best. That polarisation's ε₁ first rises through zero at 0.48 eV, but with an ε₂ of 23 that is too damped to count as a plasmon. The lowest zero that is sharp, or has little loss, is the plasmon at 10.21 eV.", "Up to 8 eV, the mean ε₂ of the transitions between bands has a local peak of 46 at 1.8 eV. For light polarised along c, the ε₂ of the transitions between bands is already over 1 at 0.3 eV, the lowest energy that is looked at, so no onset is given. A clear window, in which it stays under 1 just above the plasmon, is looked for only where the plasmon lies under 5 eV.", "At 633 nm, depending on the polarisation, it reflects 61% across c and 64% along c, a contrast of 3 points.", "The absorption of a small sphere of it in water has no strong, clear peak between 0.5 and 5 eV, but rises to 69 μm² per μm³ by 5 eV. The sphere's plasmon needs ε₁ near −3.5 and a small ε₂.", "From 2.44 eV to 2.66 eV, ε₁ is negative for one polarisation and positive for another, and that is the widest of several such stretches. But to count as hyperbolic it has to be larger in size than ε₂ in both, and no such range is 0.05 eV wide. Within that stretch it comes nearest at 2.52 eV, where ε is −6.2 + 42i across c and 5.2 + 39i along c."]}, "run_times": {"this_property": ["r²SCAN single point with independent-particle optics (16 atoms, 320 k-points, 286 bands, k·p interpolation between the k-points): 5.5 min on 4 vCPUs (AMD EPYC)."]}}